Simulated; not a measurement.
{"formula": "CuMgP2O7", "space_group": "P-1", "property": "refractive index and optical absorption", "method": {"name": "r²SCAN by independent particles, moved to HSE06's gap, without excitons, local fields, phonons or spin–orbit coupling", "program": "dft", "known_error": "We have no test on magnets, and in our tests on 54 other crystals with direct gaps over 1.2 eV, it missed the refractive index measured below the gap by 3% on average."}, "notes": ["The onsets share the error of HSE06's gap. In our tests on nine magnetic oxides of copper, HSE06's gap was always wider than the measured one, by 1.4 eV on average.", "The remaining notes are on the crystal's structure and ground state.", "r²SCAN can choose the wrong magnetic order, or give one to a crystal that really has none."], "caution": "Some of these results are doubtful; see the notes after them.", "values": {"refractive_index_at_long_wavelengths": 1.67, "electronic_permittivity": 2.81, "refractive_index_at_589_nm": 1.7, "refractive_index_at_589_nm_by_polarisation": {"at 32° from c": 1.61, "at 47° from a": 1.73, "at 17° from b": 1.74}, "birefringence_at_long_wavelengths": 0.111, "birefringence_at_589_nm": 0.129, "abbe_number": 42, "onset_of_direct_absorption_at_1_per_μm_eV": 4.27, "onset_above_band_gap_eV": 0.06, "onset_of_direct_absorption_at_10_per_μm_eV": 4.47, "direct_absorption_at_589_nm_per_μm": 0, "efficiency_of_an_ideal_solar_cell_0.5_μm_thick_by_direct_absorption_percent": 0.0}, "structure": {"cell": {"a": 5.335, "b": 6.338, "c": 7.427, "alpha": 81.4, "beta": 88.22, "gamma": 71.82}, "sites": [["Cu", "2i", 0.2262, 0.3403, 0.3194], ["Mg", "2i", 0.1686, 0.8422, 0.8544], ["P", "2i", 0.2703, 0.3026, 0.8781], ["P", "2i", 0.3228, 0.8099, 0.4107], ["O", "2i", 0.1009, 0.1513, 0.9283], ["O", "2i", 0.1024, 0.5485, 0.8217], ["O", "2i", 0.1484, 0.0458, 0.3309], ["O", "2i", 0.2023, 0.6298, 0.3903], ["O", "2i", 0.4046, 0.2282, 0.6928], ["O", "2i", 0.4074, 0.8045, 0.608], ["O", "2i", 0.4751, 0.2805, 0.0197]], "relaxed_in": "r²SCAN", "starting_structure": "a calculated one from the Materials Project"}, "ground_state": {"method": "r²SCAN", "program": "dft", "energy_above_hull_meV_per_atom": 0, "magnetic_order": "antiferromagnetic"}, "notes_on_the_results": {"notes": ["Every transition is moved up by 2.47 eV, which makes the least direct gap 4.24 eV, as in HSE06. The band gap in HSE06 is 4.21 eV, and without phonons nothing is absorbed between the two.", "The transition across r²SCAN's least direct gap is forbidden or nearly so: its Kane energy 2|p|²/m is under 0.01 eV. No transition at that point up to 3.0 eV higher has a mean Kane energy of 1 eV.", "Some polarisation reaches 1 per μm at 4.25 eV, and at 4.42 eV all of them do, a spread of 0.17 eV. The first polarisation lies at 4° from c and the last at 48° from a, 56° apart.", "Up to 11 eV, the mean ε₂, smoothed, has peaks of 0.98 at 4.5 eV, 1.0 at 5.2 eV, 0.54 at 6.5 eV and 0.37 at 8.4 eV.", "The shift exceeds the gap that it corrects, so the strength of the absorption near the edge is uncertain. Where that absorption is strong, the index is uncertain too, even at long wavelengths. In a magnet one shift for all transitions is crude, and those within an ion's own shell, which colour many such crystals, are missing. Local fields, which are strong in a molecule or a molecular ion, would lower the index most along its bonds, and can halve the birefringence.", "The remaining notes are on the crystal's structure and ground state.", "Learned potentials relaxed some other structures of this formula and put them higher, and DFT didn't calculate them, so one may still be lower.", "Without a U, the gap in r²SCAN of a compound with moments on an open d shell can be several times too narrow."]}, "run_times": {"this_property": ["HSE06 single point with band energies (44 atoms, 18 k-points, bands at 6 k-points, spin-polarised): 64 s on 32 vCPUs (AMD EPYC).", "r²SCAN single point with independent-particle optics, 2 runs (44 atoms, 84 k-points, spin-polarised): 78 s (1 k-point for the optics, 58 empty bands) and 22 min (111 empty bands) on 16 vCPUs (AMD EPYC).", "Together these used 6.7 vCPU-hours."]}}